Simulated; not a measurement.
{"formula": "CaO", "space_group": "Fm-3m", "property": "the optical frequencies, with the atoms that move in each", "method": {"name": "lattice dynamics at Γ, starting from the crystal as relaxed in PBE+D3", "program": "our DFT code", "run_in": "PBE+D3", "as_run": ["Our DFT code calculated the vibrations at Γ by perturbation theory in PBE+D3, for the relaxed crystal."], "in_general": "The harmonic frequencies at the zone centre of the primitive cell are calculated in the ground state's own method and magnetic order, for a metal or an insulator. They leave out the longitudinal shift, anharmonicity and the rest of the zone, so they can't show that a crystal is stable. Against 15 or more crystals' measurements, r²SCAN's and HSE06's highest frequency was typically 2 or 3% off, more if soft. Our DFT code gives the force constants, or VASP the forces on displaced atoms, from which our own scripts take them. The scripts impose the crystal's symmetry and the acoustic sum rule, and find the modes."}, "notes": ["Our DFT code calculated the vibrations at Γ by perturbation theory in PBE+D3, for the relaxed crystal."], "structure": {"cell": {"a": 4.783}, "sites": [["Ca", "4a", 0, 0, 0], ["O", "4b", 0.5, 0.5, 0.5]], "relaxed_in": "PBE+D3", "starting_structure": "a measured one from the Crystallography Open Database"}, "values": {"lowest_optical_vibration_at_Γ_in_cm⁻¹": 276, "highest_vibration_at_Γ_without_the_longitudinal_shift_in_cm⁻¹": 276}, "notes_on_the_results": {"notes": ["Optical vibrations at Γ in cm⁻¹: 276 (×3). Its kinetic energy is 71% O and 29% Ca. In a polar crystal these are the transverse frequencies.", "Each element's frequency in cm⁻¹, if one of its atoms moved in every primitive cell, all in step, with the other atoms held, as a root mean square over sites and directions: Ca 147 and O 233. That leaves out the forces between an atom and its own copies, the nearest 3.4 Å away, so an atom that moved alone could be far faster. The root mean square of all the frequencies at Γ, with the three acoustic ones as zero, is 195 cm⁻¹."]}, "run_times": {"this_calculation": ["Our DFT code, PBE+D3 DFPT Γ-point phonons with their ground state (2 atoms, 7×7×7 k-mesh): 1 s on 4 vCPUs (Intel Xeon)."]}}